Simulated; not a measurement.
{"formula": "NaPbCrF6", "space_group": "P-31c", "property": "orbital make-up of the electronic states", "method": {"name": "r²SCAN+U (U = 1 eV on Cr), with Löwdin's projections of the states", "program": "our DFT code", "known_error": "In our tests on eleven compounds of Cr to Ni, VASP's U, which acts on other orbitals than our DFT code's, gave the d states 1 to 9 points more of the valence edge, in one made the lowest empty state another band's, and moved the d states' centre up by up to 0.4 eV and the anion's p down by up to 0.6 in the five where those were compared, while another choice of orbitals often changes a share by 10 to 60% of itself."}, "notes": ["Our DFT code projects the states on free atoms' orbitals, made orthogonal by Löwdin's method, and our own script averages over energy, so counts and shares are approximate.", "A shell's centre is the mean energy of the middle 80% of its filled states, over all its element's atoms, and its marks are the means around their 10% and 90% points. Its count includes its share of the bonds, so a formally empty shell has one too.", "What a shell has below the lowest energy that is counted, as in the 2s bands of N, O and F, is left out, so its count can be short.", "Energies are from the valence-band top, and states are counted down to −12 eV, or −17 for Pb 6s. A shell may have gaps between its marks, so its centre is a mean and needn't be a level. Weight in a distant band can pull a mark far out, and the centre too.", "The U lowers the filled states of the shell that it acts on and raises the empty ones, so these figures depend on its size.", "The shares of the highest filled and the lowest empty state are means over any states that are degenerate with them. Those within 0.3 eV can differ, since a flatter band nearby can outweigh that state.", "The rest of the states lies in shells that aren't named, such as most elements' outer s, or in no orbital, as between the atoms. Most metals' empty p shells aren't projected on, so their neighbours' counts and shares take in part of that weight.", "These states are calculated without spin–orbit coupling, which would split Pb 6p.", "The remaining notes are on the crystal's structure and ground state.", "In our tests on five chlorides and bromides, the gap in r²SCAN with a U was up to 1.5 eV too narrow. We have tested no fluoride, whose gap may be several eV too narrow.", "With spin–orbit coupling a gap in r²SCAN+U is usually too narrow, so it needn't be nearer the real one than the gap without.", "r²SCAN+U can choose the wrong magnetic order, or give one to a crystal that really has none."], "caution": "The crystal's structure or ground state is in some doubt; see the notes after the results.", "structure": {"cell": {"a": 5.546, "c": 10.08}, "sites": [["Na", "2c", "1/3", "2/3", 0.25], ["Pb", "2b", 0, 0, 0], ["Cr", "2d", "2/3", "1/3", 0.25], ["F", "12i", 0.0457, 0.3842, 0.6422]], "relaxed_in": "r²SCAN+U (U = 1 eV on Cr)", "starting_structure": "a calculated one from the Alexandria database"}, "values": {"filled_shells": {"Pb 6s": {"electrons_per_atom": 1.9, "centre_eV": -5.2, "lower_mark_eV": -7.3, "upper_mark_eV": -1.4}, "Pb 6p": {"electrons_per_atom": 0.6, "centre_eV": -4.45, "lower_mark_eV": -5.3, "upper_mark_eV": -2.6}, "Cr 3d": {"electrons_per_atom": 3.9, "centre_eV": -2.14, "lower_mark_eV": -5.0, "upper_mark_eV": -0.2}, "F 2p": {"electrons_per_atom": 5.6, "centre_eV": -3.69, "lower_mark_eV": -5.0, "upper_mark_eV": -2.4}}, "shares_within_0.3_eV_of_the_valence_band_top_percent": {"Cr 3d": 66, "F 2p": 29, "Pb 6s": 1, "the rest": 3}, "shares_within_0.3_eV_of_the_conduction_band_bottom_percent": {"Cr 3d": 66, "F 2p": 14, "Pb 6p": 11, "the rest": 9}, "shares_of_the_highest_filled_state_percent": {"Cr 3d": 56, "F 2p": 35, "Pb 6s": 5, "the rest": 3}, "shares_of_the_lowest_empty_state_percent": {"Cr 3d": 62, "Pb 6p": 18, "F 2p": 10, "the rest": 10}, "other_spins_edge_below_the_valence_band_top_eV": 1.06, "other_spins_edge_above_the_conduction_band_bottom_eV": 0.81, "top_and_bottom_have_opposite_spins": false}, "ground_state": {"method": "r²SCAN+U", "program": "our DFT code", "energy_above_hull_meV_per_atom": 13, "magnetic_order": "ferromagnetic", "kind_of_order_is_decided_in_this_method": false}, "notes_on_the_results": {"notes": ["The remaining notes are on the crystal's structure and ground state.", "The magnetic order is undecided, since the lowest states are too close to rank with confidence.", "The gap depends on the order: in r²SCAN+U and on the same k-points, another state, with opposed spins and no net moment, has a gap that is 0.29 eV wider."]}, "run_times": {"this_property": ["Our DFT code, r²SCAN+U single point with density of states (18 atoms, 75 k-points, 864-point k-mesh for the density of states, spin-polarised): 48 s on 16 vCPUs (Intel Xeon)."]}}